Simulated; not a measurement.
{"formula": "Sc6FeCo", "space_group": "I4/mmm", "property": "electric field gradients and quadrupole couplings", "method": {"name": "r²SCAN", "program": "dft", "known_error": "In our tests on 74 crystals, none a known magnet or with a U, 83 quadrupole couplings lay typically 10% from the measured ones, but small ones can be far off, and in four salts with nearly degenerate d orbitals Fe's Mössbauer splittings were mostly 1.6 to 3 times too large."}, "notes": ["The gradients are for atoms at rest. Vzz is the tensor's principal value of largest size. A coupling is the size of eQVzz/h, for the isotope's tabulated quadrupole moment Q (Stone, IAEA, INDC(NDS)-0833, 2021). A site's number counts its element's sites in the structure's order.", "The gradients are those of the magnetic state, whose order, uneven filling of the orbitals or slight distortion can give a site a gradient or an asymmetry that the structure's symmetry forbids. Where it makes a site's atoms differ, the largest is given. An NQR line leaves out the hyperfine field of that order, which would split it.", "The remaining notes are on the crystal's structure and ground state.", "r²SCAN puts the magnetic metals Cr, Fe and Co too low in energy beside many of their compounds, so one that has been made can seem unstable, most of all where that element is among its competing phases.", "r²SCAN can give a metal moments that are too large, or that the real one lacks, and can choose the wrong order."], "caution": "Some of these results are doubtful; see the notes after them.", "structure": {"cell": {"a": 4.57, "c": 15.751}, "sites": [["Sc", "4e", 0, 0, 0.2483], ["Sc", "8g", 0, 0.5, 0.0943], ["Fe", "2a", 0, 0, 0], ["Co", "2b", 0, 0, 0.5]], "relaxed_in": "r²SCAN", "starting_structure": "a calculated one from the Alexandria database"}, "values": {"sites": {"Sc1": {"Vzz_1e21_V_per_m2": 0.65, "asymmetry": 0.0, "Vzz_axis": "along c", "isotope": "45Sc", "quadrupole_coupling_size_MHz": 3.44, "highest_NQR_line_MHz": 0.737}, "Sc2": {"Vzz_1e21_V_per_m2": 0.91, "asymmetry": 0.55, "Vzz_axis": "along c (towards a neighbouring Sc)", "isotope": "45Sc", "quadrupole_coupling_size_MHz": 4.86, "highest_NQR_line_MHz": 1.01}, "Fe": {"Vzz_1e21_V_per_m2": 1.04, "asymmetry": 0.0}, "Co": {"Vzz_1e21_V_per_m2": 1.04, "asymmetry": 0.0, "isotope": "59Co", "quadrupole_coupling_size_MHz": 10.5, "highest_NQR_line_MHz": 2.26}}}, "ground_state": {"method": "r²SCAN", "program": "dft", "energy_above_hull_meV_per_atom": 69, "magnetic_order": "ferromagnetic"}, "notes_on_the_results": {"notes": ["At Fe and Co, a coarser mesh of k-points may change the gradient by up to a quarter, or by 0.04 × 10²¹ V/m² where it is small."]}, "run_times": {"this_property": ["r²SCAN single point with electric field gradients, 2 runs (8 atoms, spin-polarised): 23 s (1,125 k-points) and 79 s (2,700 k-points) on 16 vCPUs."]}}